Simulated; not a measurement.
{"film": "amorphous SiO₂", "guest": "Ca", "method": "Plane-wave PAW DFT in our DFT code, at Γ, in fixed periodic cells with one added atom of the guest. Many starts were proposed by a learned potential, and r²SCAN found every structure here, with a cutoff of 330 eV, coarse grids and a held total spin. Energies are single points at those structures, with a free spin and the program's search for lower electronic states, in r²SCAN, r²SCAN+rVV10 and PBEsol at 570 eV, and in HSE06 and DD-PBE0 at 510 eV. (The cutoffs are smooth, and the program's warnings quote their upper ends, 10% higher.) Another method may prefer another site, spin or path than r²SCAN's. DD-PBE0 is PBE0 with 1/ε∞ of exact exchange, here 0.47. A full shell with a wide gap was tested for a magnetic state only in r²SCAN. There is no spin–orbit coupling, and no thermal or zero-point term. A cell's highest filled and lowest empty Kohn–Sham levels are given where they lie at the guest, shifted for its images, which can put them outside the gap.", "cells": "The film is modelled by 6 periodic cells, with no surface, which were chosen from 12 for a low energy, a wide gap and few dangling bonds. First the learned potential PET-MAD-S 1.6 quenched them from the melt at a median rate of about 80 K/ps, with springs to keep hot anions from pairing. r²SCAN, in an earlier build of our DFT code, then aged each by keeping whichever of over 100 local disturbances lowered it, and r²SCAN+rVV10 relaxed it to zero stress. This record uses 4 of them.", "check_against_measurements": "We found no measured energy of solution or charge level to check these against. Ten ions' bonds in silica, two silicate glasses and As₂Se₃ were a mean of 3.7% from those in X-ray absorption, and mostly too long, which missed our mark of 3%. The measured ions have compensating charges nearby, which these lack, and six are in a glass of another composition.", "known_errors": "Cells scatter by a median 0.14 eV, and in 10 trials another seed's first search moved the stablest energy by a mean of 0.15 eV (each about 6% of a typical one), and at worst by 0.65 eV. In cells four times as large, 9 energies at charge +1 moved by a mean of 0.02 eV (about 1%), 16 at +2 by 0.10 eV (2%), and 10 at higher charges by 0.25 eV (5%), and at worst by 0.53 eV. About a tenth of charged sites have a potential that is centred away from the guest, and can be further off. VASP's r²SCAN, at the same structures, differed from 21 energies of solution by a mean of 0.04 eV (1.5%). A search twice as hard found a site over 0.1 eV lower for 16 of 81 charges, and ended that much higher for 3. Real films have rarer and deeper sites, and other defects, than a few small cells do, and their density may differ.", "film_alone": {"atoms_in_a_cell": {"O": 72, "Si": 36}, "density_g_per_cm3": 2.24, "r²SCAN_permittivity_at_Γ_as_a_median_of_three_cells": {"static": 3.82, "optical": 2.14}, "gap_at_Γ_eV": {"r²SCAN": 6.39, "r²SCAN+rVV10": 6.27, "PBEsol": 5.66, "HSE06": 7.5, "DD-PBE0": 10.58}}, "definitions": "An energy of solution is that of moving one atom from its own crystal (fcc Ca, relaxed in each semilocal method on a dense mesh), or from the vacuum, to the lowest site found in a cell. Any electrons go to or from the middle of that method's gap. A real contact sets another Fermi level, and each eV higher adds the charge × 1 eV, so a negative energy needn't mean that the metal dissolves. A charge is the whole cell's, and needn't be the guest's oxidation state. Its images are corrected by Kumagai and Oba's scheme. Charges from 0 to +2 were tried. A learned potential relaxed over 100 starts in a cell, in its voids and its bonds, and at each charge r²SCAN relaxed the lowest few and some others. The guest replaces no atom, so a slow reaction with the film could end lower. A charge has values only if r²SCAN leaves no loose electron, hole or spin in the film in at least half of the cells, though the film's own bonds may take up or give a pair of electrons. A level under 0 or over the gap lies in a band. Two of the film's atoms count as bonded up to 0.33 Å over their covalent radii's sum, unless both are Si, Ge, B or P and they share two or more N, O or C neighbours. A bond is listed as broken or made only if their distance also changes by over 0.5 Å, and a metal's contacts with metals, Si or Ge aren't listed.", "stablest_charge_at_mid-gap": {"r²SCAN": "+2", "r²SCAN+rVV10": "+2", "PBEsol": "+2", "HSE06": "+2", "DD-PBE0": "+2"}, "its_mean_energy_of_solution_eV": {"from_its_crystal": {"r²SCAN": -1.94, "r²SCAN+rVV10": -2.2, "PBEsol": -1.8}, "from_the_free_atom": {"r²SCAN": -4.04, "r²SCAN+rVV10": -4.43, "PBEsol": -3.91, "HSE06": -4.09, "DD-PBE0": -4.86}}, "mean_charge_levels_over_the_valence_edge_eV": {"r²SCAN": {"+2/0": 3.87}, "r²SCAN+rVV10": {"+2/0": 3.85}, "PBEsol": {"+2/0": 3.43}, "HSE06": {"+2/0": 4.74}, "DD-PBE0": {"+2/0": 6.75}}, "methods_agree_on": {"the_stablest_charge": true, "the_sign_from_its_crystal": true, "the_sign_from_the_free_atom": true}, "by_charge": {"0": {"mean_from_its_crystal_eV": {"r²SCAN": -0.6, "r²SCAN+rVV10": -0.76, "PBEsol": -0.61}, "mean_from_the_free_atom_eV": {"r²SCAN": -2.7, "r²SCAN+rVV10": -3.0, "PBEsol": -2.71, "HSE06": -2.11, "DD-PBE0": -1.95}, "r²SCAN_lowest_sites": {"cell 1": {"from_its_crystal_eV": -0.63, "film's_bonds_changed": {"broken": {"Si–O": 1}}, "neighbours_Å": "O 2.04, O 2.39, O 2.39, O 2.56, O 2.57", "guest's_Bader_charge_e": 1.64, "cell's_moment_μB": 0, "highest_filled_level": {"over_the_film's_valence_edge_eV": 3.51, "share_on_the_guest": 0.0}, "atoms_within_3.6_Å_of_the_guest_xyz": "O 0.51 -1.97 -0.16; O -1.46 -0.22 -1.88; O -2.29 -0.52 0.45; O -0.74 -0.32 2.43; O 1.01 1.59 -1.76; O 3.03 -0.01 0.23; O 1.81 -0.35 2.46; Si -2.34 -0.42 2.05; Si -3.07 -0.04 -1.09; O -1.00 3.00 -0.82; Si 0.60 3.02 -1.11; O 1.32 3.03 0.33; Si 0.22 -3.29 -0.96; Si 0.53 -0.39 3.45; Si -0.99 -0.01 -3.41"}, "cell 2": {"from_its_crystal_eV": -0.66, "film's_bonds_changed": {"broken": {"Si–O": 1}}, "neighbours_Å": "O 2.07, O 2.46, O 2.55, O 2.56, Si 2.89, O 3.02", "guest's_Bader_charge_e": 1.57, "cell's_moment_μB": 0, "highest_filled_level": {"over_the_film's_valence_edge_eV": 3.25, "share_on_the_guest": 0.14}, "atoms_within_3.6_Å_of_the_guest_xyz": "O -0.85 -0.58 -1.79; O 1.81 0.47 -1.60; O -1.24 -1.85 1.23; O 0.93 0.24 2.37; Si -1.75 2.19 -0.69; O 1.28 -2.16 1.67; O 2.17 -2.05 -1.51; Si 2.02 -1.00 2.54; O -1.11 1.82 2.65; Si -0.16 -2.83 1.99; Si -1.26 -1.75 -2.73; O 1.79 2.91 -0.71; Si 1.95 2.05 -2.05; Si 2.99 -0.67 -1.75"}, "cell 3": {"from_its_crystal_eV": -0.43, "film's_bonds_changed": {"broken": {"Si–O": 1}}, "neighbours_Å": "O 2.05, O 2.33, O 2.41, O 2.42, O 2.43, O 2.56", "guest's_Bader_charge_e": 1.61, "cell's_moment_μB": 0, "highest_filled_level": {"over_the_film's_valence_edge_eV": 3.15, "share_on_the_guest": 0.0}, "atoms_within_3.6_Å_of_the_guest_xyz": "O 0.53 -1.51 -1.28; O -0.35 0.28 2.29; O 1.95 0.45 1.34; O -2.27 0.53 0.66; O 1.88 1.10 -1.08; O -0.44 1.80 -1.75; Si -1.87 0.78 2.23; Si 2.78 1.31 0.27; Si 1.12 1.87 -2.28; O -2.67 0.40 -1.76; Si 1.26 0.58 2.98; Si 1.95 -2.04 -1.69; Si -3.42 0.03 -0.37; Si -1.97 1.74 -2.35"}, "cell 4": {"from_its_crystal_eV": -0.66, "film's_bonds_changed": {"broken": {"Si–O": 1}}, "neighbours_Å": "O 2.04, O 2.24, O 2.42, O 2.42, O 2.55, O 2.57", "guest's_Bader_charge_e": 1.63, "cell's_moment_μB": 0, "highest_filled_level": {"over_the_film's_valence_edge_eV": 3.69, "share_on_the_guest": 0.0}, "atoms_within_3.6_Å_of_the_guest_xyz": "O 0.32 1.55 -1.30; O -1.14 -1.10 -1.59; O 0.59 -1.01 2.12; O -0.34 1.74 1.66; O -2.34 0.98 0.30; O -1.00 -2.28 0.64; Si -1.67 -2.43 -0.85; Si -1.90 2.15 1.36; Si -0.18 -2.47 2.01; Si 1.03 2.24 2.37; Si 1.29 2.25 -2.28; O 2.16 2.44 1.26; Si -1.82 -0.23 -3.01"}}}, "+1": {"mean_from_its_crystal_eV": {"r²SCAN": -0.99, "r²SCAN+rVV10": -1.21, "PBEsol": -0.79}, "mean_from_the_free_atom_eV": {"r²SCAN": -3.09, "r²SCAN+rVV10": -3.45, "PBEsol": -2.9, "HSE06": -2.72, "DD-PBE0": -3.05}, "r²SCAN_lowest_sites": {"cell 1": {"from_its_crystal_eV": -1.09, "charge_correction_in_that_eV": 0.43, "film's_bonds_changed": {"broken": {"Si–O": 1}}, "neighbours_Å": "O 2.03, O 2.53, O 2.54, O 2.64, O 2.66, O 2.71, O 2.82", "guest's_Bader_charge_e": 1.65, "cell's_moment_μB": 1.0, "guest's_Hirshfeld_moment_μB": 0.01, "highest_filled_level": {"over_the_film's_valence_edge_eV": 1.51, "share_on_the_guest": 0.0}, "lowest_empty_level": {"over_the_film's_valence_edge_eV": 4.22, "share_on_the_guest": 0.01}, "atoms_within_3.6_Å_of_the_guest_xyz": "O 0.03 -1.98 -0.43; O -1.10 -0.39 2.25; O 0.63 1.48 -1.97; O 1.41 -0.44 2.19; O 2.66 -0.14 0.02; O -2.63 -0.63 0.26; O -1.83 -0.32 -2.12; O 0.94 2.90 0.11; Si 0.22 2.92 -1.34; Si 0.18 -0.47 3.26; Si -2.69 -0.52 1.88; Si 2.89 -0.69 1.54; O -1.38 2.91 -1.05; Si -3.23 -0.43 -1.26; Si -0.18 -3.33 -1.19"}, "cell 2": {"from_its_crystal_eV": -1.01, "charge_correction_in_that_eV": 0.46, "film's_bonds_changed": {"broken": {"Si–O": 1}}, "neighbours_Å": "O 2.03, O 2.41, O 2.43, O 2.55, O 2.70, O 2.70", "guest's_Bader_charge_e": 1.64, "cell's_moment_μB": 1.0, "guest's_Hirshfeld_moment_μB": 0.01, "highest_filled_level": {"over_the_film's_valence_edge_eV": 1.32, "share_on_the_guest": 0.01}, "lowest_empty_level": {"over_the_film's_valence_edge_eV": 4.07, "share_on_the_guest": 0.01}, "atoms_within_3.6_Å_of_the_guest_xyz": "O -1.05 1.66 -0.52; O 1.64 0.88 -1.54; O -1.38 -1.47 1.35; O -0.14 -1.54 -2.03; O 1.12 -1.65 1.81; O 0.79 0.75 2.47; O 2.28 -1.60 -1.26; Si -0.29 -2.38 2.20; Si 1.88 -0.47 2.68; Si 1.09 -2.60 -1.74; Si 2.94 -0.15 -1.60; Si 1.65 2.50 -1.92; Si -2.16 2.77 -0.67"}, "cell 3": {"from_its_crystal_eV": -0.58, "charge_correction_in_that_eV": 0.49, "film's_bonds_changed": "none", "neighbours_Å": "O 2.33, O 2.48, O 2.48, O 2.49", "guest's_Bader_charge_e": 1.24, "cell's_moment_μB": 1.0, "guest's_Hirshfeld_moment_μB": 0.48, "highest_filled_level": {"over_the_film's_valence_edge_eV": 4.69, "share_on_the_guest": 0.42}, "atoms_within_3.6_Å_of_the_guest_xyz": "O -2.12 -0.82 0.51; O 0.57 2.39 0.37; O 1.65 0.62 1.75; O -0.85 1.06 -2.09; O -1.19 0.00 2.95; Si 1.83 2.20 1.40; Si -2.46 -0.62 2.14; Si 0.42 1.83 -2.82; O 1.71 0.85 -2.81; O 1.98 -1.83 2.22; Si -3.24 -1.24 -0.67; O -2.92 -0.42 -1.98"}, "cell 4": {"from_its_crystal_eV": -1.27, "charge_correction_in_that_eV": 0.47, "film's_bonds_changed": {"broken": {"Si–O": 1}}, "neighbours_Å": "O 2.08, O 2.30, O 2.38, O 2.40, O 2.58, O 2.61", "guest's_Bader_charge_e": 1.65, "cell's_moment_μB": 1.0, "guest's_Hirshfeld_moment_μB": 0.01, "highest_filled_level": {"over_the_film's_valence_edge_eV": 1.54, "share_on_the_guest": 0.0}, "lowest_empty_level": {"over_the_film's_valence_edge_eV": 4.27, "share_on_the_guest": 0.01}, "atoms_within_3.6_Å_of_the_guest_xyz": "O 0.04 1.35 -1.58; O -1.24 -1.14 -1.57; O -0.40 1.72 1.61; O 0.55 -1.02 2.10; O -1.06 -2.26 0.66; O -2.40 0.99 0.26; Si -1.77 -2.48 -0.79; Si -1.95 2.16 1.34; Si -0.23 -2.48 2.02; Si 0.98 2.24 2.32; Si 1.13 2.19 -2.34; O 2.08 2.42 1.17; Si -1.87 -0.33 -2.88"}}}, "+2": {"mean_from_its_crystal_eV": {"r²SCAN": -1.94, "r²SCAN+rVV10": -2.2, "PBEsol": -1.8}, "mean_from_the_free_atom_eV": {"r²SCAN": -4.04, "r²SCAN+rVV10": -4.43, "PBEsol": -3.91, "HSE06": -4.09, "DD-PBE0": -4.86}, "r²SCAN_lowest_sites": {"cell 1": {"from_its_crystal_eV": -1.95, "charge_correction_in_that_eV": 1.71, "film's_bonds_changed": "none", "neighbours_Å": "O 2.40, O 2.43, O 2.44, O 2.46, O 2.47", "guest's_Bader_charge_e": 1.71, "cell's_moment_μB": 0, "lowest_empty_level": {"over_the_film's_valence_edge_eV": 4.22, "share_on_the_guest": 0.38}, "atoms_within_3.6_Å_of_the_guest_xyz": "O -1.48 -1.70 -0.82; O 1.19 -0.35 2.09; O 0.47 1.57 -1.80; O 2.45 -0.22 -0.05; O -1.29 -0.32 2.08; O -3.10 -0.14 0.25; Si 2.73 -0.57 1.54; Si -0.05 -0.31 3.18; Si -2.92 -0.89 -1.17; O -2.37 0.11 -2.30; Si -0.07 3.04 -1.32; O 0.67 3.26 0.10; Si -2.94 -0.31 1.86; O -1.66 2.93 -0.99; Si 1.18 0.91 -3.19; Si -0.90 -3.16 -1.33; O 0.32 -3.54 -0.34; O 2.46 0.13 -2.59"}, "cell 2": {"from_its_crystal_eV": -2.02, "charge_correction_in_that_eV": 1.73, "film's_bonds_changed": "none", "neighbours_Å": "O 2.43, O 2.44, O 2.44, O 2.50, O 2.54, O 2.69, O 2.96", "guest's_Bader_charge_e": 1.7, "cell's_moment_μB": 0, "atoms_within_3.6_Å_of_the_guest_xyz": "O 0.37 -2.19 -0.99; O 0.61 1.16 -2.06; O 0.33 1.97 1.41; O -2.14 -1.16 0.60; O 2.45 0.13 -0.67; O -1.10 -0.67 -2.36; O -0.24 -2.03 2.13; Si -1.72 -1.39 2.20; O 1.53 0.07 2.73; Si 2.26 1.23 -1.87; Si -0.90 -2.27 -2.06; Si -0.26 0.40 -3.26; O -1.67 0.07 2.92; Si 1.50 1.68 2.55"}, "cell 3": {"from_its_crystal_eV": -1.78, "charge_correction_in_that_eV": 1.74, "film's_bonds_changed": "none", "neighbours_Å": "O 2.35, O 2.37, O 2.40, O 2.69, O 2.73, O 2.77", "guest's_Bader_charge_e": 1.72, "cell's_moment_μB": 0, "atoms_within_3.6_Å_of_the_guest_xyz": "O -0.75 -2.12 -0.67; O -1.98 0.73 -1.08; O -0.70 1.01 2.06; O 0.04 2.68 0.19; O 0.00 -1.34 2.37; O -0.02 0.80 -2.65; O -2.92 -1.22 0.21; Si -1.45 1.56 -2.41; Si -0.54 2.64 1.76; O 1.49 -2.19 -1.94; Si -0.49 -0.10 3.31; Si -2.12 -2.64 0.14; Si -3.20 -0.39 -1.19; Si 0.01 -2.85 -1.93"}, "cell 4": {"from_its_crystal_eV": -2.0, "charge_correction_in_that_eV": 1.72, "film's_bonds_changed": "none", "neighbours_Å": "O 2.44, O 2.62, O 2.66, O 2.70, O 2.72, O 2.76, O 2.79", "guest's_Bader_charge_e": 1.74, "cell's_moment_μB": 0, "atoms_within_3.6_Å_of_the_guest_xyz": "O -0.78 -1.08 2.04; O -2.18 -1.11 -0.93; O -1.39 0.96 -2.06; O -1.54 1.69 1.42; O 2.72 -0.02 0.18; O 0.89 2.40 1.05; O 1.15 1.35 -2.16; O 1.85 -2.17 1.25; Si -0.23 2.24 2.22; O 0.36 0.98 3.08; Si -0.27 2.07 -2.52; Si -2.59 -0.19 -2.24; O 0.26 -3.51 -0.38; Si -0.29 -0.43 3.51; Si 3.12 -1.12 1.37"}}}}, "run_times": ["the guest's starting places, by geometry alone, 4 runs: 9 to 10 s each on 4 vCPUs (AMD EPYC).", "relaxations with a learned potential, and not DFT, 24 runs (109 atoms): 5 to 45 s each on one shared H100.", "relaxations at each charge, in r²SCAN at the searches' cutoff, in our DFT code, 4 runs (109 atoms): 922 to 1,198 s each on 8 vCPUs (AMD EPYC).", "single points in r²SCAN, then r²SCAN+rVV10, then PBEsol, with the search for lower states, in our DFT code, 16 runs (108 to 109 atoms): 39 to 274 s each on 8 vCPUs (AMD EPYC).", "single points in HSE06, then DD-PBE0, with the search for lower states, in our DFT code, 16 runs (108 to 109 atoms): 13 to 30 s each on one H200.", "relaxations of the film with the guest taken out, in r²SCAN at the searches' cutoff, in our DFT code, 4 runs (108 atoms): 228 to 303 s each on 4 vCPUs (AMD EPYC).", "the free atom in r²SCAN, in our DFT code (1 atoms): 54 s on 8 vCPUs (AMD EPYC).", "the free atom in r²SCAN+rVV10, in our DFT code (1 atoms): 56 s on 8 vCPUs (AMD EPYC).", "the free atom in PBEsol, in our DFT code (1 atoms): 7 s on 8 vCPUs (AMD EPYC).", "the free atom in HSE06, in our DFT code (1 atoms): 33 s on 8 vCPUs (AMD EPYC).", "the free atom in DD-PBE0, in our DFT code (1 atoms): 41 s on 8 vCPUs (AMD EPYC).", "the guest's own crystal, relaxed in r²SCAN, in our DFT code (1 atoms): 35 s on 8 vCPUs (AMD EPYC).", "the guest's own crystal, relaxed in r²SCAN+rVV10, in our DFT code (1 atoms): 47 s on 8 vCPUs (AMD EPYC).", "the guest's own crystal, relaxed in PBEsol, in our DFT code (1 atoms): 14 s on 8 vCPUs (AMD EPYC)."]}